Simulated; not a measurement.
{"material": "amorphous Sn₄₄In₃₆W₂₀ oxide", "nominal_atomic_percent": {"In": 11.92, "O": 66.89, "Sn": 14.57, "W": 6.62}, "how_its_cells_were_made": "The learned potential PET-MAD-S 1.6 cooled 6 melts of about 101 atoms (starting temperature 3500 to 4000 K) at 76 to 240 K/ps, with its pressure corrected to DFT's, to 45% of their starting temperature, and then to 300 K in a few ps. VASP, in r²SCAN+rVV10 without spin, then relaxed each glass's atoms and volume at 0 K. Springs kept the hot anions from pairing. So fast a quench leaves more disorder than a real glass has, and the composition may really crystallise or unmix.", "cell": "Number 3 of 6. One cell's values scatter about the glass's.", "atoms_in_the_cell": {"In": 12, "O": 67, "Sn": 14, "W": 7}, "structure": {"method": "A learned potential's quench, last relaxed in r²SCAN+rVV10 by our DFT code.", "cubic_cell_side_angstrom": 11.048, "positions_angstrom": {"In": [[9.36, 5.26, 6.06], [6.76, 1.95, 10.97], [10.13, 3.47, 9.48], [7.3, 9.68, 10.85], [2.26, 2.21, 10.13], [10.66, 0.58, 0.56], [6.12, 9.09, 6.79], [2.03, 5.32, 4.98], [8.12, 7.63, 2.92], [6.87, 3.75, 8.23], [10.6, 7.81, 4.93], [3.29, 8.34, 10.92]], "O": [[10.05, 3.62, 7.41], [1.83, 5.85, 7.09], [4.99, 4.08, 7.05], [6.23, 3.04, 4.42], [5.36, 4.62, 1.81], [9.62, 0.5, 7.0], [3.92, 6.44, 5.15], [4.88, 10.29, 7.99], [3.62, 8.16, 3.05], [1.51, 1.13, 7.07], [1.62, 8.11, 1.12], [5.87, 3.58, 10.01], [2.07, 7.34, 9.48], [1.82, 1.64, 1.12], [0.17, 1.81, 10.05], [5.7, 7.21, 7.34], [11.02, 1.85, 4.77], [8.77, 4.56, 10.58], [10.82, 9.86, 5.28], [2.83, 10.31, 10.07], [1.96, 3.44, 8.28], [7.07, 2.13, 6.92], [8.14, 9.7, 8.88], [5.88, 0.37, 3.86], [8.28, 2.33, 9.28], [8.36, 8.79, 6.32], [4.56, 1.41, 5.98], [6.16, 5.62, 4.11], [3.14, 3.8, 0.26], [7.17, 2.41, 1.9], [2.37, 9.08, 6.73], [5.16, 9.3, 10.49], [8.5, 0.38, 0.6], [8.72, 7.02, 9.34], [0.58, 3.81, 2.55], [10.33, 6.93, 6.92], [0.03, 4.39, 5.09], [6.52, 0.42, 9.53], [1.45, 7.26, 4.52], [6.5, 6.16, 10.53], [7.46, 5.09, 6.81], [8.84, 3.92, 3.85], [4.04, 6.63, 0.8], [6.09, 7.79, 2.62], [4.96, 9.18, 5.02], [3.73, 5.27, 9.21], [10.34, 6.62, 0.38], [8.28, 9.8, 3.56], [3.65, 10.44, 1.88], [7.01, 10.93, 6.28], [0.7, 10.67, 2.14], [2.4, 10.37, 4.26], [2.38, 3.34, 5.66], [11.01, 9.43, 8.39], [2.93, 1.85, 3.35], [8.01, 5.69, 1.79], [6.43, 10.38, 1.63], [8.27, 1.25, 4.41], [8.99, 6.62, 4.49], [4.76, 1.06, 0.01], [0.57, 4.99, 9.7], [10.46, 9.57, 0.01], [3.77, 1.57, 8.79], [3.02, 4.97, 3.12], [10.29, 8.21, 2.73], [9.91, 1.79, 2.28], [8.25, 8.05, 0.75]], "Sn": [[3.53, 2.7, 7.16], [5.63, 5.75, 6.07], [5.22, 9.55, 3.02], [9.41, 8.35, 8.01], [7.98, 0.63, 8.12], [4.79, 5.01, 10.91], [8.9, 10.56, 5.36], [0.59, 2.83, 6.51], [0.87, 10.33, 6.93], [3.05, 8.41, 5.02], [4.57, 6.35, 2.83], [2.53, 3.35, 2.08], [7.04, 4.21, 2.86], [7.79, 0.52, 2.55]], "W": [[8.25, 6.26, 10.94], [4.48, 10.94, 9.64], [10.36, 2.99, 3.53], [2.31, 0.21, 2.72], [1.99, 5.68, 8.83], [10.91, 8.17, 1.04], [6.21, 1.5, 5.3]]}}, "density": {"method": "The volume that VASP's r²SCAN+rVV10 gave after the learned potential's quench.", "known_error": "It was 4% from the measured density (root mean square) in 45 oxide glasses and dense films.", "g_per_cm3": 6.65}, "thermal_conductivity": {"method": "Calculated by the harmonic theory of Allen and Feldman, in r²SCAN+rVV10 without spin, by our plane-wave PAW DFT code. That relaxed the cell's atoms again at its volume, to 0.003 eV/Å, and found its force constants by perturbation theory, at 500 eV and Γ. They were interpolated to 4×4×4 wavevectors, with the long-ranged forces of the Born charges. A mode's diffusivity sums its couplings to the others by the heat flux, and we gave that sum's delta function a Gaussian's standard deviation of 1 meV, which is four spacings of the lower half of the modes. The modes have Bose–Einstein statistics, and the structure is frozen at every temperature. Anharmonicity, the long free paths of sound waves, any electrons' heat and a film's interfaces are left out.", "known_error": "It usually reads low, and it failed its check on films. For about 55 bulk oxide glasses at room temperature, it gave a median 0.8 of the measured value, and 0.65 to 1.1 for eight in ten. About a quarter of those were measured as diffusivities, which we multiplied by our own heat capacities. For 19 oxide and nitride films the median was 0.8 too, but that range was 0.5 to 1.6, and it predicted the changes between one laboratory's films no better than assuming none. In–Zn and In–Ga–Zn oxides read 0.45 to 0.75, and no oxide of Hf or Zr could be checked. Other temperatures are nearly unchecked, and the cold values can be much lower still, as Si₃N₄'s was at 100 K.", "at_300_k_w_per_m_k": 0.634, "along_x_y_and_z_at_300_k_w_per_m_k": [0.615, 0.67, 0.616], "by_temperature_w_per_m_k": {"100 K": 0.358, "150 K": 0.468, "200 K": 0.543, "250 K": 0.596, "300 K": 0.634, "400 K": 0.681, "500 K": 0.709, "600 K": 0.725}}, "dielectric_response": {"method": "Perturbation theory in r²SCAN+rVV10 by our DFT code, on a shifted 2×2×2 mesh, with the ions' part from the harmonic modes at Γ. One soft mode can dominate that part in a cell.", "known_error": "These weren't themselves checked against measurements. In 356 oxide cells both constants were a median 2% above those of a method in VASP, whose static constant erred by about 25% against measured oxides. That one was 1.6 to 1.8 times too high for five of nine films with much La or Zr, and only 0.4 to 0.6 of the four highest measured constants, those of Nb₂O₅, SrTa₂O₆, LaLuO₃ and a bismuth borate.", "electronic_dielectric_constant": 4.13, "static_dielectric_constant": 13.2, "mean_born_charges_e": {"In": 3.47, "O": -2.06, "Sn": 4.18, "W": 5.44}}, "notes_on_the_results": {"remarks": ["1 of the 6 melts showed Bragg peaks at first, and ended amorphous only when cooled again, faster."]}, "run_times": ["r²SCAN+rVV10 relaxation, perturbation theory with a field and Allen–Feldman sums in our DFT code (100 atoms): 688 s on 16 vCPUs (AMD EPYC)."]}